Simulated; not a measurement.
{"material": "amorphous Al₆₇Ba₃₃ oxide", "nominal_atomic_percent": {"Al": 28.69, "Ba": 14.13, "O": 57.17}, "how_its_cells_were_made": "The learned potential PET-MAD-S 1.6 cooled 6 melts of about 99 atoms (starting temperature 3600 to 4300 K) at 80 to 95 K/ps, with its pressure corrected to DFT's, to 45% of their starting temperature, and then to 300 K in a few ps. VASP, in r²SCAN+rVV10 without spin, then relaxed each glass's atoms and volume at 0 K. Springs kept the hot anions from pairing. So fast a quench leaves more disorder than a real glass has, and the composition may really crystallise or unmix.", "cell": "Number 6 of 6. One cell's values scatter about the glass's.", "atoms_in_the_cell": {"Al": 28, "Ba": 14, "O": 56}, "structure": {"method": "A learned potential's quench, last relaxed in r²SCAN+rVV10 by our DFT code.", "cubic_cell_side_angstrom": 11.574, "positions_angstrom": {"Al": [[10.76, 2.28, 8.36], [5.99, 8.29, 2.12], [7.79, 5.77, 3.21], [8.77, 3.52, 9.34], [5.14, 7.35, 10.89], [5.12, 10.6, 10.3], [2.54, 1.55, 5.94], [4.71, 2.47, 3.95], [5.94, 9.24, 5.22], [8.12, 7.13, 0.34], [1.17, 6.2, 5.9], [2.94, 4.87, 10.73], [0.2, 11.14, 7.08], [2.56, 4.25, 4.39], [7.76, 2.69, 3.64], [9.4, 0.08, 2.36], [8.83, 10.58, 5.31], [8.02, 2.02, 6.51], [7.71, 10.11, 0.23], [1.87, 3.78, 7.69], [5.9, 0.8, 5.64], [10.44, 6.1, 2.08], [7.41, 7.37, 5.7], [9.81, 6.22, 7.51], [0.57, 8.14, 8.09], [1.07, 11.46, 1.41], [2.92, 2.73, 1.43], [1.32, 5.49, 2.15]], "Ba": [[0.12, 9.34, 3.89], [5.26, 5.21, 6.47], [10.88, 3.75, 4.82], [3.44, 9.54, 7.45], [2.2, 0.9, 9.97], [5.16, 2.24, 9.04], [7.49, 8.45, 8.78], [11.37, 5.7, 10.28], [10.52, 10.26, 10.08], [2.15, 8.38, 0.24], [10.7, 2.53, 0.88], [5.0, 5.07, 1.64], [4.3, 11.02, 2.57], [6.69, 1.59, 0.61]], "O": [[7.29, 4.13, 2.72], [0.35, 7.1, 2.07], [8.23, 6.67, 6.97], [5.77, 7.91, 6.42], [2.95, 2.39, 7.48], [5.36, 8.75, 3.67], [0.91, 10.8, 11.36], [6.27, 2.17, 6.79], [8.78, 1.74, 2.59], [1.63, 0.08, 6.19], [9.49, 6.1, 0.61], [1.71, 1.53, 1.1], [7.35, 3.07, 10.21], [11.36, 4.57, 2.12], [4.53, 0.05, 0.02], [11.09, 5.8, 6.37], [11.29, 0.65, 8.4], [4.35, 11.38, 8.91], [8.7, 8.71, 11.39], [6.83, 6.92, 10.76], [8.77, 11.41, 0.72], [4.35, 4.12, 4.41], [0.78, 9.88, 8.15], [4.73, 7.62, 1.05], [7.23, 6.98, 1.95], [4.36, 2.18, 2.27], [9.31, 5.08, 8.77], [2.5, 4.12, 2.51], [6.83, 6.19, 4.59], [10.4, 10.57, 6.12], [1.97, 5.63, 0.45], [1.81, 2.73, 4.84], [8.49, 3.04, 5.18], [4.13, 1.31, 5.13], [3.59, 3.38, 11.5], [5.32, 10.72, 5.76], [4.79, 8.85, 10.03], [9.46, 6.06, 3.5], [10.36, 2.91, 9.98], [2.39, 4.98, 6.43], [11.12, 0.22, 2.17], [6.92, 10.68, 10.33], [0.24, 3.23, 7.4], [1.94, 10.28, 2.35], [9.02, 2.41, 7.87], [7.76, 9.1, 5.41], [6.32, 1.72, 4.03], [10.44, 7.67, 8.35], [7.81, 0.35, 5.9], [9.19, 10.52, 3.62], [6.53, 9.79, 1.44], [1.33, 7.6, 9.55], [2.03, 4.31, 9.35], [4.28, 5.92, 10.44], [1.52, 5.72, 4.16], [1.39, 7.81, 6.51]]}}, "density": {"method": "The volume that VASP's r²SCAN+rVV10 gave after the learned potential's quench.", "known_error": "It was 4% from the measured density (root mean square) in 45 oxide glasses and dense films.", "g_per_cm3": 3.83}, "thermal_conductivity": {"method": "Calculated by the harmonic theory of Allen and Feldman, in r²SCAN+rVV10 without spin, by our plane-wave PAW DFT code. That relaxed the cell's atoms again at its volume, to 0.003 eV/Å, and found its force constants by perturbation theory, at 500 eV and Γ. They were interpolated to 4×4×4 wavevectors, with the long-ranged forces of the Born charges. A mode's diffusivity sums its couplings to the others by the heat flux, and we gave that sum's delta function a Gaussian's standard deviation of 1.2 meV, which is four spacings of the lower half of the modes. The modes have Bose–Einstein statistics, and the structure is frozen at every temperature. Anharmonicity, the long free paths of sound waves, any electrons' heat and a film's interfaces are left out.", "known_error": "It usually reads low, and it failed its check on films. For about 55 bulk oxide glasses at room temperature, it gave a median 0.8 of the measured value, and 0.65 to 1.1 for eight in ten. About a quarter of those were measured as diffusivities, which we multiplied by our own heat capacities. For 19 oxide and nitride films the median was 0.8 too, but that range was 0.5 to 1.6, and it predicted the changes between one laboratory's films no better than assuming none. In–Zn and In–Ga–Zn oxides read 0.45 to 0.75, and no oxide of Hf or Zr could be checked. Other temperatures are nearly unchecked, and the cold values can be much lower still, as Si₃N₄'s was at 100 K.", "at_300_k_w_per_m_k": 0.652, "along_x_y_and_z_at_300_k_w_per_m_k": [0.698, 0.689, 0.569], "by_temperature_w_per_m_k": {"100 K": 0.327, "150 K": 0.454, "200 K": 0.543, "250 K": 0.606, "300 K": 0.652, "400 K": 0.711, "500 K": 0.745, "600 K": 0.766}}, "dielectric_response": {"method": "Perturbation theory in r²SCAN+rVV10 by our DFT code, on a shifted 2×2×2 mesh, with the ions' part from the harmonic modes at Γ. One soft mode can dominate that part in a cell.", "known_error": "These weren't themselves checked against measurements. In 356 oxide cells both constants were a median 2% above those of a method in VASP, whose static constant erred by about 25% against measured oxides. That one was 1.6 to 1.8 times too high for five of nine films with much La or Zr, and only 0.4 to 0.6 of the four highest measured constants, those of Nb₂O₅, SrTa₂O₆, LaLuO₃ and a bismuth borate.", "electronic_dielectric_constant": 2.83, "static_dielectric_constant": 10.0, "mean_born_charges_e": {"Al": 2.5, "Ba": 2.59, "O": -1.9}}, "run_times": ["r²SCAN+rVV10 relaxation, perturbation theory with a field and Allen–Feldman sums in our DFT code (98 atoms): 600 s on 16 vCPUs (AMD EPYC)."]}